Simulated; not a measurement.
{"formula": "YTi2Ir3", "space_group": "P4/mmm", "property": "plasma frequency and Fermi velocity", "method": {"name": "r²SCAN", "program": "The DFT code and BoltzTraP2 26.3.1", "known_error": "In our tests on 28 metals, its plasma frequencies missed the measured ones by 13% in the median and were mostly too high, most of all in the magnets Fe and FeSn, at 1.7 and 2.6 times the measured."}, "notes": ["BoltzTraP2 interpolated the bands from 462 irreducible k-points. The sums over the Fermi surface are at 300 K, without spin–orbit coupling. The plasma frequency is Drude's, unscreened. All electrons are taken to have one mean free path λ, which isn't calculated. Correlations that make electrons heavier are left out."], "values": {"plasma_frequency_eV": 2.42, "rms_fermi_velocity_1e5_m_per_s": 4.04, "resistivity_times_mean_free_path_1e-16_ohm_m2": 38.2, "lowest_plasma_frequency_eV": 1.89, "highest_plasma_frequency_eV": 2.64, "resistivity_times_mean_free_path_along_best_axis_1e-16_ohm_m2": 34.1, "resistivity_times_mean_free_path_along_worst_axis_1e-16_ohm_m2": 50.3}, "structure": {"cell": {"a": 3.061, "c": 10.565}, "sites": [["Y", "1a", 0, 0, 0], ["Ti", "2g", 0, 0, 0.3429], ["Ir", "1d", 0.5, 0.5, 0.5], ["Ir", "2h", 0.5, 0.5, 0.2085]], "relaxed_in": "r²SCAN", "starting_structure": "a calculated one from the Alexandria database"}, "ground_state": {"method": "r²SCAN", "program": "dft", "energy_above_hull_meV_per_atom": 33, "magnetic_order": "none"}, "notes_on_the_results": {"notes": ["The plasma frequency is 2.64 eV in the ab plane and 1.89 along c, with a root mean square of 2.42. On their own k-mesh, these sums have 0.23 states per eV and atom at the Fermi level.", "The resistivity times λ is 34.1 × 10⁻¹⁶ Ω m² in the ab plane and 50.3 along c, with a harmonic mean of 38.2."]}, "run_times": {"this_property": ["r²SCAN single point with band energies, 4 runs (6 atoms, 486 k-points): from 15 s (bands at 84 k-points) to 31 s (bands at 320 k-points) on 4 vCPUs (AMD EPYC), summing to 97 s.", "r²SCAN single point with band energies (6 atoms, 486 k-points, bands at 462 k-points): 9 s on 16 vCPUs (AMD EPYC).", "BoltzTraP2, band interpolation and Boltzmann transport, 3 runs (6 atoms, 8 bands): from 5 s (207 irreducible k-points) to 7 s (84 irreducible k-points) on 4 vCPUs (AMD EPYC), summing to 18 s.", "Together these used 10 vCPU-minutes."]}}